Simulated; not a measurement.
{"formula": "Fr2WBr6", "space_group": "Fm-3m", "property": "band gap", "method": {"name": "HSE06, without phonons or spin–orbit coupling", "program": "dft", "known_error": "In our one test on a magnet of a 4d or 5d metal HSE06's gap was about 2 eV wider than the measured one, and in 44 magnetic insulators of 3d metals it missed by 0.7 eV on average."}, "notes": ["Whether the gap is direct is judged in the zone of the magnetic cell, which is twice as large as the crystal's primitive cell and folds its bands.", "Spin–orbit coupling, which is left out, may change this gap.", "An atomic sphere holds only a third to three quarters of a 4d or 5d ion's spin.", "The remaining notes are on the crystal's structure and ground state.", "Nearly all the compounds of Fr from which the hull is built are copies of like elements' compounds, so a missing competing phase is likelier than usual.", "The magnetic orders were compared without spin–orbit coupling, which is strong on W, and can change which is lowest.", "r²SCAN+U+rVV10 can choose the wrong magnetic order, or give one to a crystal that really has none."], "caution": "Some of these results are doubtful; see the notes after them.", "structure": {"cell": {"a": 10.802}, "sites": [["Fr", "8c", 0.25, 0.25, 0.25], ["W", "4a", 0, 0, 0], ["Br", "24e", 0.2372, 0, 0]], "relaxed_in": "r²SCAN+U+rVV10 (U = 3 eV on W)", "starting_structure": "a guess, made by putting other elements into another crystal's structure, with its cell estimated from like compounds, by learned potentials and a fit to DFT's volumes"}, "values": {"band_gap_eV": 1.3, "gap_type": "indirect", "least_direct_gap_eV": 1.36, "band_gap_with_spin_orbit_eV": null, "sizes_of_the_largest_moments_within_atomic_spheres_μB": {"W": 1.35}}, "ground_state": {"method": "r²SCAN+U+rVV10", "program": "dft", "energy_above_hull_meV_per_atom": 0, "band_gap_eV": 1.57, "band_gap_with_spin_orbit_eV": 1.55, "magnetic_order": "antiferromagnetic"}, "notes_on_the_results": {"notes": ["HSE06's state is the lower of two that were found with the d or f orbitals filled differently, by 1 meV per atom.", "HSE06 with spin–orbit coupling isn't set up here for magnets. The change that the coupling makes in r²SCAN+U+rVV10 would leave a gap of 1.28 eV, but what it does to this partly filled shell there needn't hold in HSE06.", "The remaining notes are on the crystal's structure and ground state.", "The spins lie 7.6 Å or more apart and hardly couple, so they would be paramagnetic at all but the lowest temperatures.", "The gap in r²SCAN+U+rVV10 may be too narrow, but a U on Mo or W can also open a gap in a crystal that is really a metal."]}, "run_times": {"this_property": ["HSE06 single point with band energies, 2 runs (18 atoms, 9 k-points, bands at 3 k-points, spin-polarised): 27 to 43 s each on 32 vCPUs (Intel Xeon).", "PBEsol+U single point, 3 runs (18 atoms, 4 k-points, spin-polarised): 18 to 63 s each on 4 vCPUs (Intel Xeon), summing to 1.7 min.", "PBEsol+U search for the lowest filling of the orbitals (18 atoms, 4 k-points, spin-polarised, light settings): 6.0 min on 4 vCPUs (Intel Xeon).", "Together these used 68 vCPU-minutes."]}}